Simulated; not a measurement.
{"formula": "SrFe4Ge6", "space_group": "I-42m", "property": "orbital make-up of the electronic states", "method": {"name": "r²SCAN, with Löwdin's projections of the states", "program": "our DFT code", "known_error": "In our tests on 61 crystals, our DFT code and VASP agreed within 0.05 eV on a centre and 1 point on a share nine times in ten, but another choice of orbitals often changes a share by 10 to 60% of itself, and typically moves a centre by 0.1 eV, or by 0.3 for an early metal's d and 0.7 for a metal's p."}, "notes": ["Our DFT code projects the states on free atoms' orbitals, made orthogonal by Löwdin's method, and our own script averages over energy, so counts and shares are approximate.", "A shell's centre is the mean energy of the middle 80% of its filled states, over all its element's atoms, and its marks are the means around their 10% and 90% points. Its count includes its share of the bonds, so a formally empty shell has one too.", "Energies are from the Fermi level, and states are counted down to −12 eV, or −17 for Ge 4s and Ge 4p. A shell may have gaps between its marks, so its centre is a mean and needn't be a level. Weight in a distant band can pull a mark far out, and the centre too.", "Densities of states are of both spins, and are converged to about 5%, except beside narrow peaks and in dips. Those at the Fermi level are averaged over about 0.1 eV, so beside a steep edge they take in its tail.", "The rest of the states lies in shells that aren't named, such as most elements' outer s, or in no orbital, as between the atoms. Most metals' empty p shells aren't projected on, so their neighbours' counts and shares take in part of that weight.", "The empty d shell of Sr is projected on for the shares, and not for the counts.", "The d shell of Sr is wide enough to take in part of the neighbours' states, so its weight at the Fermi level can be too high.", "The remaining notes are on the crystal's structure and ground state.", "r²SCAN puts the magnetic metals Cr, Fe and Co too low in energy beside many of their compounds, so one that has been made can seem unstable, most of all where that element is among its competing phases.", "r²SCAN can give a metal moments that are too large, or that the real one lacks, and can choose the wrong order."], "caution": "The crystal's structure or ground state is in some doubt; see the notes after the results.", "structure": {"cell": {"a": 6.393, "c": 8.784}, "sites": [["Sr", "2a", 0, 0, 0], ["Fe", "8i", 0.1541, 0.1541, 0.4131], ["Ge", "4c", 0, 0.5, 0], ["Ge", "8i", 0.1901, 0.1901, 0.6996]], "relaxed_in": "r²SCAN", "starting_structure": "a calculated one from the Alexandria database"}, "values": {"filled_shells": {"Fe 3d": {"electrons_per_atom": 6.9, "centre_eV": -2.3, "lower_mark_eV": -4.4, "upper_mark_eV": -0.6}, "Ge 4s": {"electrons_per_atom": 1.5, "centre_eV": -8.65, "lower_mark_eV": -11.0, "upper_mark_eV": -3.7}, "Ge 4p": {"electrons_per_atom": 2.8, "centre_eV": -3.34, "lower_mark_eV": -7.5, "upper_mark_eV": -1.0}}, "states_at_the_fermi_level_per_eV_per_atom": 0.48, "mean_states_per_eV_per_atom_in_ranges_from_the_fermi_level": {"−1.5 to 0 eV": 0.72, "−0.3 to 0 eV": 0.39, "0 to 0.3 eV": 0.3, "0 to 1.5 eV": 0.57}, "shares_at_the_fermi_level_percent": {"Fe 3d": 69, "Ge 4p": 22, "Sr 4d": 3, "Ge 4s": 3, "the rest": 3}, "states_at_the_fermi_level_per_eV_per_atom_of_its_element": {"Sr 4d": 0.17, "Fe 3d": 0.91, "Ge 4s": 0.026, "Ge 4p": 0.19}}, "ground_state": {"method": "r²SCAN", "program": "our DFT code", "energy_above_hull_meV_per_atom": 166, "magnetic_order": "antiferromagnetic"}, "notes_on_the_results": {"notes": ["Within 1.5 eV of the Fermi level the density of states, per eV and atom and averaged over about 0.1 eV, is highest (0.98) at −1.35 eV. Within 1.5 eV of the Fermi level it is lowest (0.16) at +0.25 eV.", "The remaining notes are on the crystal's structure and ground state.", "In its magnetic order, a distortion strains the crystal by up to 0.4% and shifts atoms by up to 0.04 Å, which is averaged out in the structure that is given."]}, "run_times": {"this_property": ["Our DFT code, r²SCAN single point with density of states, 2 runs (22 atoms, 144 k-points, 968-point k-mesh for the density of states, spin-polarised): 4.0 to 4.3 min each on 16 vCPUs (AMD EPYC).", "Of these, the runs added for the analysis of the shells (methods run: r²SCAN) used 68 vCPU-minutes.", "Of these, the runs added for the analysis of the Fermi level (methods run: r²SCAN) used 64 vCPU-minutes.", "A calculation may also rest on runs that weren't added for it."]}}